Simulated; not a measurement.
{"formula": "BaSrSi", "space_group": "F-43m", "property": "band gap", "method": {"name": "HSE06, without phonons or spin–orbit coupling, but for the values that name the coupling", "program": "dft", "known_error": "In our tests on 27 semiconductors to which it gave under 1 eV, HSE06 missed the measured gap by 0.2 eV on average."}, "caution": "The crystal's structure or ground state is in some doubt; see the notes after the results.", "structure": {"cell": {"a": 7.839}, "sites": [["Ba", "4a", 0, 0, 0], ["Sr", "4b", 0.5, 0.5, 0.5], ["Si", "4c", 0.25, 0.25, 0.25]], "relaxed_in": "r²SCAN", "starting_structure": "a calculated one from the Open Quantum Materials Database"}, "values": {"band_gap_eV": 0.58, "gap_type": "direct", "valence_top_at": "X", "conduction_bottom_at": "X", "least_direct_gap_eV": 0.58, "band_gap_with_spin_orbit_eV": 0.54}, "ground_state": {"method": "r²SCAN", "program": "dft", "energy_above_hull_meV_per_atom": 54, "band_gap_eV": 0.36, "magnetic_order": "none"}, "notes_on_the_results": {"notes": ["The gap with spin–orbit coupling is HSE06's, less the 0.04 eV that the coupling takes from the gap in r²SCAN on this structure.", "The remaining notes are on the crystal's structure and ground state.", "The crystal lies 54 meV per atom above another structure of this formula, one built by analogy with a form of BaCaSi, in space group Pnma."]}, "run_times": {"this_property": ["HSE06 single point with band energies (3 atoms, 5×5×5 k-mesh, bands at 2 k-points): 15 s on 16 vCPUs (Intel Xeon).", "r²SCAN+SOC single point with band energies (3 atoms, 5×5×5 k-mesh, with a search for the band edges over many further k-points): 15 s on 4 vCPUs (Intel Xeon).", "Together these used 5.0 vCPU-minutes.", "Of these, the runs added for a study of the band edges with spin–orbit coupling (methods run: r²SCAN+SOC) used 60 vCPU-seconds.", "A calculation may also rest on runs that weren't added for it."]}}